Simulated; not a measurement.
{"formula": "BaZnCl4", "space_group": "Pnna", "property": "spin–orbit splittings at the band edges", "method": {"name": "r²SCAN with spin–orbit coupling", "program": "dft", "known_error": "In our tests on 11 semiconductors with no atom heavier than tellurium, r²SCAN's split-off energies were typically 5% under the measured ones (in Carrier and Wei, arXiv:cond-mat/0403409), while its gaps are usually too narrow, and its spin splittings have had only one test against measurement (Sakano et al., arXiv:1205.3005)."}, "notes": ["The bands, and so the gap, were made self-consistent with spin–orbit coupling, with no atom moved.", "The crystal has an inversion, which with time reversal keeps every level twofold, so no band's spins are split.", "The remaining notes are on the crystal's structure and ground state.", "The gap of a halide in r²SCAN+rVV10 is typically 25 to 35% too narrow, by our tests."], "caution": "Some of these results are doubtful; see the notes after them.", "structure": {"cell": {"a": 7.237, "b": 9.762, "c": 9.485}, "sites": [["Ba", "4d", 0.1796, 0.25, 0.25], ["Zn", "4c", 0.25, 0, 0.6786], ["Cl", "8e", 0.0033, 0.5397, 0.314], ["Cl", "8e", 0.163, 0.685, 0.9486]], "relaxed_in": "r²SCAN+rVV10", "starting_structure": "a calculated one from the Materials Project"}, "values": {"r²SCAN_gap_without_the_coupling_eV": 5.42, "r²SCAN_gap_with_the_coupling_eV": 5.41, "valence_top_at": "Γ", "conduction_bottom_at": "Γ", "valence_spin_splitting_meV": 0, "valence_spin_splitting_coefficient_α_eV_Å": 0, "conduction_spin_splitting_meV": 0, "conduction_spin_splitting_coefficient_α_eV_Å": 0}, "ground_state": {"method": "r²SCAN+rVV10", "program": "dft", "energy_above_hull_meV_per_atom": 0, "magnetic_order": "none"}, "notes_on_the_results": {"notes": ["Without the coupling, the valence edge at Γ has three levels within 105 meV. With it, the second pair of levels there lies 76 meV lower than the first, and the third 162 meV lower. The closest fit to one threefold level has a split-off energy of 101 meV. That doesn't count as a value, since without the coupling another level lies only 157 meV beyond them, and may be among those pairs.", "Without the coupling, the conduction edge isn't a threefold level that lies clear of the other bands, so it gets no split-off energy."]}, "run_times": {"this_property": ["r²SCAN single point (24 atoms, 16 k-points): 23 s on 4 vCPUs (AMD EPYC).", "r²SCAN single point (24 atoms, 72 k-points): 11 s on 16 vCPUs (AMD EPYC).", "r²SCAN single point with band energies (24 atoms, 16 k-points, bands at 47 k-points): 17 s on 16 vCPUs (AMD EPYC).", "r²SCAN single point with band energies (24 atoms, 16 k-points, bands at 4 k-points): 12 s on 4 vCPUs (AMD EPYC).", "r²SCAN+SOC single point with band energies (24 atoms, 16 k-points, with a search for the band edges over many further k-points): 26 s on 16 vCPUs (AMD EPYC).", "Together these used 17 vCPU-minutes."]}}